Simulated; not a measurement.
{"material": "amorphous Y₆₅Zr₁₉Hf₁₀Ta₆ oxide", "family": "amorphous high-κ oxides", "design": {"base": "Y", "second": "Hf", "second_percent": 10, "third": "Zr", "third_percent": 19, "fourth": "Ta", "fourth_percent": 6, "nitrogen": 0}, "nominal_atomic_percent": {"Hf": 3.7, "O": 63.03, "Ta": 2.22, "Y": 24.03, "Zr": 7.02}, "method": "One cell of this glass, which learned potentials quenched from the melt and DFT then relaxed. One cell's values scatter about the glass's. Springs kept the hot anions from pairing. So fast a quench leaves more disorder than a real glass has, and the composition may really crystallise or unmix. VASP then calculated the cells in r²SCAN+rVV10 at one k-point, without spin. A cell counts as relaxed if no force is over 0.15 eV/Å. A learned potential proposes how the ions follow a strain or a field, and directions in which it slides are pinned. That can leave one cell's modulus a fifth too high. The moduli are Voigt's averages, an upper bound. Neighbours are counted within 1.32 times the cation's usual distance to its three nearest anions, and their means are over the cations. The mean bond length averages each kind of bond's median. The formation energy is from the elements' crystals and molecules, whose runs had their own cutoff and k-meshes, with no correction. The electrons' responses are plain r²SCAN's. The spectrum is of independent electrons on a finer mesh, with the empty bands raised by HSE06's shift. Tauc's line is fitted where α is 30,000 to 200,000 per cm, and no gap is given where it ends well below the cells' lowest transitions. The index is at 633 nm, from ε∞ in a finite field, with that spectrum's dispersion.", "check_against_measurements": {"summary": "Against measurements on dense films and bulk glasses of oxides and oxynitrides, this method's mean error, and its root-mean-square error in a change, were: density 1% low and 5% (45 cases); Young's modulus 18% low and 21% (29 cases); index 1% high and 3% (34 cases); dielectric constant κ 3% low and 37% (76 cases); Tauc gap 13% low and 23% (31 cases, and 1 with no value). Over amorphous materials of all sorts, they were 1% high and 2% for 50 bond lengths, and 1% high and 13% for 53 coordination numbers. No formation energy or thermal conductivity was compared.", "properties": {"density": {"bar": "met", "least_change_taken_as_resolved": "12%"}, "Young's modulus": {"bar": "missed, with an error in a change of 21% (23% among films), against a bar of 11% and 64% for predicting no change", "least_change_taken_as_resolved": "26%"}, "refractive index": {"bar": "missed, with an error in a change of 4.1% among films, against a bar of 3.5% and 19% for predicting no change", "least_change_taken_as_resolved": "7%"}, "dielectric constant κ": {"bar": "missed, with an error in a change of 37% (45% among films), against a bar of 15% and 90% for predicting no change", "least_change_taken_as_resolved": "57%"}, "Tauc gap": {"bar": "missed, with an error in a change of 23%, against a bar of 9% and 39% for predicting no change", "least_change_taken_as_resolved": "26%"}, "mean bond length": {"bar": "missed, with an error in a change of 2.7% among films, against a bar of 2% and 22% for predicting no change", "least_change_taken_as_resolved": "4%"}, "mean coordination number": {"bar": "missed, with an error in a change of 13% (15% among films), against a bar of 10% and 69% for predicting no change", "least_change_taken_as_resolved": "17%"}}}, "atoms_in_the_cell": {"Hf": 4, "O": 63, "Ta": 2, "Y": 24, "Zr": 7}, "density_g_per_cm3": 5.912, "youngs_modulus_gpa": 129.846, "mean_coordination": 6.243, "mean_bond_length_angstrom": 2.226, "formation_energy_ev_per_atom": -3.766, "bulk_modulus_gpa": 120.85, "shear_modulus_gpa": 49.15, "failures": [], "structure_from_the_learned_potential": {"cubic_cell_side_angstrom": 11.106, "positions_angstrom": {"Hf": [[4.856, 6.72, 7.312], [1.265, 2.148, 0.097], [9.967, 9.517, 0.348], [7.286, 3.482, 3.861]], "O": [[3.484, 4.517, 3.265], [0.102, 1.56, 4.759], [3.79, 6.505, 9.203], [10.87, 2.554, 9.977], [8.076, 9.522, 10.731], [8.706, 9.559, 2.147], [2.668, 9.046, 9.255], [5.175, 1.672, 0.379], [6.956, 6.143, 1.2], [7.739, 0.433, 8.677], [8.178, 2.005, 10.738], [6.843, 2.6, 5.745], [2.715, 3.11, 9.809], [8.391, 1.509, 3.612], [2.105, 3.654, 1.138], [10.202, 6.475, 8.104], [6.23, 7.856, 2.999], [10.872, 7.318, 5.421], [8.336, 8.498, 4.716], [7.987, 5.754, 5.985], [4.966, 10.545, 10.026], [0.2, 3.917, 7.147], [3.056, 2.896, 5.678], [10.461, 0.86, 7.685], [4.116, 8.455, 0.748], [6.169, 10.239, 1.687], [10.213, 0.069, 10.309], [2.885, 9.444, 5.318], [0.284, 9.538, 4.513], [5.722, 10.577, 4.882], [5.046, 8.74, 7.82], [8.101, 3.713, 1.966], [3.393, 6.978, 3.972], [5.775, 3.167, 9.086], [10.764, 4.625, 1.959], [9.25, 3.693, 4.695], [6.384, 7.795, 10.411], [6.499, 6.105, 8.238], [2.805, 9.586, 2.588], [8.268, 8.776, 7.71], [2.698, 6.195, 1.107], [8.67, 5.053, 10.417], [0.217, 9.666, 1.804], [2.626, 6.713, 6.555], [3.363, 1.009, 3.012], [4.773, 4.536, 0.597], [0.318, 8.621, 10.365], [4.81, 4.896, 6.46], [8.781, 3.032, 8.058], [9.28, 7.503, 0.793], [5.688, 2.461, 3.368], [2.284, 0.759, 7.995], [0.435, 1.462, 1.779], [4.879, 0.565, 7.245], [1.193, 5.565, 9.913], [1.202, 5.07, 4.579], [2.327, 0.501, 10.874], [6.297, 5.265, 3.832], [5.733, 7.527, 5.595], [0.788, 9.209, 7.427], [8.8, 6.334, 3.337], [8.435, 10.867, 5.805], [0.925, 7.194, 2.841]], "Ta": [[9.237, 1.484, 9.184], [7.294, 6.851, 4.626]], "Y": [[4.873, 6.11, 2.214], [6.761, 4.059, 7.396], [1.281, 11.098, 3.302], [1.265, 7.325, 8.532], [1.197, 2.119, 6.624], [6.752, 3.757, 10.954], [3.307, 10.045, 7.298], [6.738, 10.23, 7.118], [6.882, 0.23, 10.88], [10.496, 4.557, 9.131], [4.083, 2.787, 1.979], [4.205, 1.567, 9.237], [10.128, 2.634, 2.902], [4.543, 8.96, 3.955], [7.589, 10.62, 3.693], [8.183, 7.226, 9.124], [1.861, 8.283, 1.089], [10.259, 5.321, 5.837], [4.057, 10.788, 1.155], [0.89, 10.583, 9.148], [9.134, 1.768, 5.913], [10.083, 8.196, 3.249], [9.937, 9.217, 6.375], [4.828, 1.519, 5.163]], "Zr": [[3.047, 4.977, 10.498], [1.675, 7.851, 4.883], [4.581, 8.5, 9.92], [8.917, 5.536, 1.372], [1.519, 5.229, 2.523], [3.162, 4.879, 5.233], [7.185, 8.292, 1.14]]}}, "structure_relaxed_by_dft": {"cubic_cell_side_angstrom": 11.09, "positions_angstrom": {"Hf": [[4.841, 6.708, 7.302], [1.264, 2.144, 0.087], [9.943, 9.499, 0.344], [7.272, 3.484, 3.863]], "O": [[3.467, 4.514, 3.251], [0.107, 1.563, 4.746], [3.79, 6.489, 9.201], [10.853, 2.549, 9.955], [8.056, 9.504, 10.713], [8.698, 9.573, 2.131], [2.651, 9.023, 9.307], [5.159, 1.665, 0.375], [6.941, 6.143, 1.203], [7.711, 0.433, 8.675], [8.168, 2.011, 10.734], [6.84, 2.591, 5.738], [2.705, 3.087, 9.79], [8.371, 1.516, 3.599], [2.106, 3.648, 1.127], [10.195, 6.468, 8.081], [6.241, 7.845, 3.021], [10.862, 7.323, 5.416], [8.334, 8.495, 4.71], [7.975, 5.737, 5.982], [4.963, 10.51, 10.035], [0.196, 3.905, 7.124], [3.053, 2.895, 5.666], [10.441, 0.845, 7.672], [4.17, 8.378, 0.793], [6.154, 10.225, 1.7], [10.19, 0.076, 10.3], [2.884, 9.469, 5.295], [0.276, 9.534, 4.496], [5.72, 10.556, 4.88], [5.02, 8.724, 7.822], [8.074, 3.716, 1.964], [3.399, 6.965, 3.982], [5.757, 3.163, 9.079], [10.747, 4.616, 1.933], [9.238, 3.688, 4.681], [6.395, 7.778, 10.376], [6.486, 6.092, 8.227], [2.798, 9.556, 2.571], [8.265, 8.777, 7.697], [2.684, 6.184, 1.091], [8.655, 5.062, 10.397], [0.23, 9.648, 1.783], [2.639, 6.722, 6.558], [3.368, 0.991, 3.009], [4.766, 4.528, 0.605], [0.275, 8.588, 10.318], [4.803, 4.89, 6.441], [8.769, 3.038, 8.049], [9.275, 7.497, 0.834], [5.677, 2.457, 3.362], [2.283, 0.754, 7.997], [0.439, 1.467, 1.774], [4.865, 0.554, 7.239], [1.191, 5.543, 9.893], [1.191, 5.071, 4.567], [2.324, 0.488, 10.874], [6.274, 5.267, 3.831], [5.734, 7.528, 5.605], [0.836, 9.203, 7.399], [8.801, 6.31, 3.347], [8.425, 10.862, 5.794], [0.935, 7.195, 2.832]], "Ta": [[9.22, 1.478, 9.171], [7.282, 6.846, 4.621]], "Y": [[4.851, 6.123, 2.204], [6.751, 4.055, 7.388], [1.278, 11.084, 3.282], [1.26, 7.301, 8.519], [1.209, 2.115, 6.614], [6.743, 3.775, 10.936], [3.278, 10.009, 7.299], [6.724, 10.217, 7.097], [6.874, 0.24, 10.881], [10.47, 4.55, 9.108], [4.077, 2.779, 1.982], [4.202, 1.551, 9.22], [10.102, 2.628, 2.888], [4.542, 8.955, 3.944], [7.579, 10.611, 3.688], [8.181, 7.21, 9.092], [1.859, 8.269, 1.059], [10.242, 5.318, 5.813], [4.051, 10.768, 1.153], [0.886, 10.564, 9.146], [9.134, 1.778, 5.905], [10.068, 8.187, 3.237], [9.933, 9.234, 6.367], [4.815, 1.509, 5.158]], "Zr": [[3.045, 4.951, 10.483], [1.666, 7.862, 4.87], [4.581, 8.464, 9.921], [8.908, 5.53, 1.373], [1.515, 5.221, 2.515], [3.154, 4.889, 5.223], [7.16, 8.281, 1.135]]}}, "run_times": ["melt and quench on the learned potential PET-MAD-S 1.6 (with VASP's single points, to correct its pressure), 6 runs (100 to 103 atoms): 7,815 to 13,052 s each on 4 vCPUs (AMD EPYC).", "r²SCAN+rVV10 relaxation in VASP, 6 runs (100 to 103 atoms): 311 to 625 s each on 16 vCPUs (AMD EPYC, Intel Xeon).", "r²SCAN response to a field in VASP, 4 runs (100 to 103 atoms): 1,234 to 2,660 s each on 16 vCPUs (AMD EPYC, Intel Xeon).", "r²SCAN+rVV10 force constants in VASP, 4 runs (100 to 103 atoms): 588 to 962 s each on 16 vCPUs (AMD EPYC).", "r²SCAN+rVV10 elastic constants in VASP, 6 runs (100 to 103 atoms): 792 to 2,028 s each on 16 vCPUs (AMD EPYC, Intel Xeon).", "HSE06 levels in VASP, 4 runs (100 to 103 atoms): 292 to 420 s each on 16 vCPUs (AMD EPYC).", "r²SCAN optical spectrum in VASP, 4 runs (100 to 103 atoms): 579 to 1,170 s each on 16 vCPUs (AMD EPYC, Intel Xeon)."]}